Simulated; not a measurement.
{"formula": "RbSb2", "space_group": "C2/m", "property": "point defect", "of": {"defect": "Sn on Sb's site", "site": ["Sb", "4i", 0.0968, 0, 0.6093]}, "method": {"name": "HSE06 supercell at one k-point, with the atoms held where r²SCAN+rVV10 left them after a search in PBEsol, and corrected for its size", "program": "VASP 6.6.1, with our DFT code for the band gap and the permittivities, and pydefect 0.10.1 for the correction"}, "notes": ["Only the nearest neighbours are listed, so longer bonds may be left out.", "The remaining notes are on the crystal's structure and ground state.", "Without spin–orbit coupling, a narrow gap in r²SCAN+rVV10 of a compound of Sb, Te, Hg or Tl can be too wide as well as too narrow."], "caution": "Some of these results are doubtful; see the notes after them.", "values": {"host_band_gap_eV": 0.88, "stable_charges": [0, -1], "transition_levels": [{"charges": "0/-1", "above_valence_band_eV": null, "below_conduction_band_eV": null}]}, "structure": {"cell": {"a": 13.911, "b": 4.166, "c": 8.592, "beta": 105.25}, "sites": [["Rb", "4i", 0.1637, 0, 0.1993], ["Sb", "4i", 0.0968, 0, 0.6093], ["Sb", "4i", 0.4331, 0, 0.1847]], "relaxed_in": "r²SCAN+rVV10", "starting_structure": "a calculated one from the Materials Project"}, "ground_state": {"method": "r²SCAN+rVV10", "program": "our DFT code", "energy_above_hull_meV_per_atom": 0, "magnetic_order": "none"}, "notes_on_the_results": {"notes": ["Charges from +1 to −1 were calculated, in a supercell of 48 atoms whose images lie 12.0 Å apart. There, at one mean-value k-point, away from Γ, VASP relaxed nine defect structures with PBEsol, and then, with r²SCAN+rVV10, the best at each charge that the defect held. A relaxation stops, often at its first step in the second functional, once it is predicted to gain under 4 meV more in the first or 8 meV in the second, and that gain is counted. One that runs out of steps may have up to 50 meV left. The size correction (after Kumagai and Oba) uses a static permittivity of 7.3 to 12.7 by axis. Of two sites it is on the one that is lowest at a charge of −1, by 0.52 eV in PBEsol. Its other charges were started only there, and on another site its levels may differ.", "VASP then ran HSE06 on three of the defect's structures and on the perfect cell, with the atoms held. Those are the states that were stable in r²SCAN or might become so, and the hybrid hasn't tested any other charge. The valence-band top is the perfect cell's highest level, moved by r²SCAN's step from its k-point to the true top, and the gap of 0.9 eV is HSE06's by our DFT code. These values leave out spin–orbit coupling, which narrows the ground state's gap by 0.05 eV.", "A carrier that is widely spread in r²SCAN isn't shown to be localised in the hybrid. In so small a cell its exchange with itself and the size correction then make its level too deep, so that isn't settled. In our tests such acceptors came out 0.15 to 0.35 eV deeper than measured.", "As the Fermi level rises through the gap, the defect's charge goes from 0 to −1. (0/−1) isn't settled, and came out 0.23 eV above the valence-band top and 0.65 eV below the conduction-band bottom. No positive state was found to be stable in the gap (though the crossing (+1/0) lies only 0.09 eV inside the valence band).", "Counting from the valence-band top, the study from r²SCAN+rVV10's energies, in the same gap, has (0/−1) at 0.12 eV.", "At a charge of −1, it has 3 Sb at 2.90 Å, where Sb had 3 Sb at 2.84 Å. At a charge of 0, with one unpaired electron and 63% of the atoms' spin on seven Sb, it has 3 Sb at 2.88 to 2.92 Å, where Sb had 3 Sb at 2.84 Å."], "on_the_method": {"known_error": "Only two deep acceptors' levels were checked, which were 0.06 and 0.13 eV deeper than measured."}}, "run_times": {"this_property": ["Our DFT code, r²SCAN single point, 2 runs (6 atoms): 6 s (36 k-points) and 29 s (200 k-points) on 4 vCPUs.", "Our DFT code, r²SCAN single point with band energies (6 atoms, 120 k-points, bands at 168 k-points): 10 s on 16 vCPUs (AMD EPYC).", "Our DFT code, r²SCAN single point with band energies (6 atoms, 120 k-points, bands at 35 k-points): 13 s on 4 vCPUs (AMD EPYC).", "Our DFT code, HSE06 single point with band energies (6 atoms, 80 k-points, bands at 4 k-points): 2.6 min on 16 vCPUs (AMD EPYC).", "Our DFT code, r²SCAN single point with band energies (6 atoms, 96 k-points, bands at 4 k-points): 10 s on 4 vCPUs (AMD EPYC).", "Our DFT code, r²SCAN DFPT Γ-point phonons, permittivity and Born charges with their ground state (6 atoms, 120 k-points, 605-point k-mesh for the density and further k-points of its own for the field's response): 52 s on 16 vCPUs (AMD EPYC).", "pydefect, finite-size charge corrections, 11 runs: 2 to 3 s each on 4 vCPUs (AMD EPYC), summing to 23 s.", "Its runs, timed or not, include those on the perfect crystal, and the semilocal search for the defect's structures."]}}